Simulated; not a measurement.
{"formula": "Sr6Sn2O", "space_group": "P2_1/c", "property": "orbital make-up of the electronic states", "method": {"name": "r²SCAN, with Löwdin's projections of the states", "program": "our DFT code", "known_error": "In our tests on 61 crystals, our DFT code and VASP agreed within 0.05 eV on a centre and 1 point on a share nine times in ten, but another choice of orbitals often changes a share by 10 to 60% of itself, and typically moves a centre by 0.1 eV, or by 0.3 for an early metal's d and 0.7 for a metal's p."}, "notes": ["Our DFT code projects the states on free atoms' orbitals, made orthogonal by Löwdin's method, and our own script averages over energy, so counts and shares are approximate.", "A shell's centre is the mean energy of the middle 80% of its filled states, over all its element's atoms, and its marks are the means around their 10% and 90% points. Its count includes its share of the bonds, so a formally empty shell has one too.", "What a shell has below the lowest energy that is counted, as in the 2s bands of N, O and F, is left out, so its count can be short.", "Energies are from the valence-band top, and states are counted down to −12 eV, or −17 for Sn 5s. A shell may have gaps between its marks, so its centre is a mean and needn't be a level. Weight in a distant band can pull a mark far out, and the centre too.", "The shares of the highest filled and the lowest empty state are means over any states that are degenerate with them. Those within 0.3 eV can differ, since a flatter band nearby can outweigh that state.", "The rest of the states lies in shells that aren't named, such as most elements' outer s, or in no orbital, as between the atoms. Most metals' empty p shells aren't projected on, so their neighbours' counts and shares take in part of that weight.", "The empty d shell of Sr is projected on for the shares, and not for the counts.", "The d shell of Sr is wide enough to take in part of the neighbours' states, so its weight in the filled states can be too high.", "These states are calculated without spin–orbit coupling, which would split Sn 5p."], "caution": "The crystal's structure or ground state is in some doubt; see the notes after the results.", "structure": {"cell": {"a": 7.499, "b": 7.459, "c": 12.954, "beta": 125.36}, "sites": [["Sr", "4e", 0.1986, 0.2381, 0.4749], ["Sr", "4e", 0.2357, 0.7244, 0.4743], ["Sr", "4e", 0.2921, 0.0028, 0.2428], ["Sn", "4e", 0.2473, 0.0127, 0.7498], ["O", "2a", 0, 0, 0]], "relaxed_in": "r²SCAN", "starting_structure": "a calculated one from the Alexandria database"}, "values": {"filled_shells": {"Sn 5s": {"electrons_per_atom": 1.7, "centre_eV": -6.75, "lower_mark_eV": -7.0, "upper_mark_eV": -5.5}, "Sn 5p": {"electrons_per_atom": 4.4, "centre_eV": -1.36, "lower_mark_eV": -2.2, "upper_mark_eV": -0.7}, "O 2p": {"electrons_per_atom": 5.4, "centre_eV": -4.59, "lower_mark_eV": -4.6, "upper_mark_eV": -4.4}}, "shares_within_0.3_eV_of_the_valence_band_top_percent": {"Sr 4d": 62, "Sn 5p": 8, "O 2p": 2, "the rest": 27}, "shares_within_0.3_eV_of_the_conduction_band_bottom_percent": {"Sr 4d": 85, "Sn 5p": 4, "O 2p": 1, "the rest": 10}, "shares_of_the_highest_filled_state_percent": {"Sr 4d": 66, "Sn 5p": 5, "O 2p": 5, "Sn 5s": 1, "the rest": 24}, "shares_of_the_lowest_empty_state_percent": {"Sr 4d": 91, "the rest": 9}}, "ground_state": {"method": "r²SCAN", "program": "our DFT code", "energy_above_hull_meV_per_atom": 69, "magnetic_order": "none"}, "notes_on_the_results": {"notes": ["The remaining notes are on the crystal's structure and ground state.", "In r²SCAN, a gap as narrow as this crystal's is often half the real one, or less."]}, "run_times": {"this_property": ["Our DFT code, r²SCAN single point with density of states, 2 runs (18 atoms, 48 k-points, 384-point k-mesh for the density of states): 73 to 84 s each on 16 vCPUs (AMD EPYC).", "Of these, the runs added for the analysis of the shells (methods run: r²SCAN) used 19 vCPU-minutes.", "Of these, the runs added for the analysis of the band edges (methods run: r²SCAN) used 22 vCPU-minutes.", "A calculation may also rest on runs that weren't added for it."]}}